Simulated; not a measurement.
{"material": "amorphous B₀.₇La₀.₃O₁.₅ on monolayer WSe₂", "family": "amorphous insulators on monolayer channels", "design": {"channel": "WSe2", "host": "B", "guest": "La", "share": 0.3, "nitrogen": 0}, "what": "one periodic stack of amorphous B₀.₇La₀.₃O₁.₅ and monolayer WSe₂, with two interfaces", "formula": "La16W12B38H8O85Se24", "method": "A stack is periodic, with one perfect trigonal prismatic sheet of 12 formula units between the two faces of a film of the insulator. The film was melted and quenched alone by the learned potential PET-MAD, with every mass set to 25 u, and four hydrogens on each face, which extra anions balance (two H₂O in an oxide). Restraints kept it within 21 Å, the anions apart, and each hydrogen on an anion near its face. That potential, with D3's dispersion, laid the sheet on the film and set the stack's height. Then r²SCAN+rVV10 relaxed its atoms for up to about eight steps at Γ, and r²SCAN at one other k-point lined up the sheet and the film's middle by the potentials at their atoms. The insulator's edges are medians over 6 cells of the glass alone, which PET-MAD quenched and r²SCAN relaxed. They are from PBE0 with 1/ε∞ of exact exchange, in one snapshot of PET-MAD's zero-point and 300 K vibrations. The sheet is cut from the 2H crystal, as r²SCAN+rVV10 relaxes that. Its edges are the free sheet's in HSE06, each moved as spin–orbit coupling moves r²SCAN's. The code is our DFT code, but for the crystal, the spin–orbit shifts and the glass's ε∞, which are VASP's.", "check_against_measurements": {"summary": "This method failed its check, against 20 barriers for holes by photoemission on MoS₂ and WS₂ of one or more layers. A change of insulator was 1.31 eV off (root mean square), where 0.5 was allowed and predicting no change gives 1.28. The values were 1.0 eV off, and the worst, one each of TiO₂ and ZnO, 2.5 eV. Three changes of channel on silica were 0.95 eV off, against 0.57. Six conduction edges by internal photoemission were from 0.4 eV too low to 1.4 eV too high. These figures are from before hydrogen was tethered to the anions in the melt. The channel's gap, which the barrier for electrons subtracts, is unchecked, as are the density, the permittivity and the bonds.", "properties": {}}, "caveats": ["The barriers rest on the dipoles of the film's faces, which the potential and the assumed amount of hydrogen set, and the standard errors leave that out. The potential feels no long-range field, and nothing keeps a film unpolarised. So a stack's barriers are for the film's middle, between faces whose own can differ by 2 eV. An insulator that is grown on a sheet may meet it quite differently, and its screening of the sheet's gap isn't included.", "A stack has a gap if r²SCAN gives it over 0.3 eV at its one k-point. The others are averaged in, and the mean is unsound if they are the majority.", "By our own rule, a cell is partly crystallised if its cations' strongest Bragg peak is over half a perfect crystal's. Glassy ones have 0.15 to 0.4 of it, and some lie between.", "The hybrid's gaps of these glasses can miss those of real films by about 2 eV either way. Silica's is 9.9 eV against a measured 8.9 (Afanas'ev and Stesmans, 2000).", "The quick quench leaves defects in some films, such as molecules of water, or silicon with under four anions."], "this_stack": {"electron_barrier_ev": 3.362, "hole_barrier_ev": 2.47, "r2scan_gap_at_one_k_point_ev": 2.215}, "mean_of_all_stacks": {"electron_barrier_ev": 2.69, "hole_barrier_ev": 3.142, "percent_with_a_gap": 100.0}, "partly_crystallised": false, "strongest_bragg_peak_of_the_cations": 0.153, "closest_pair_across_without_hydrogen": {"atoms": "Se–O", "angstrom": 3.1}, "hydrogens_on_no_anion": 0, "oxygens_with_two_or_more_hydrogens": 1, "quench_ps": 15.9, "structure_from_learned_potential": {"lattice_angstrom": [[11.424, 0.0, 0.0], [-5.712, 9.894, 0.0], [0.0, 0.0, 26.176]], "sites_fractional": [["W", 0.1746, 0.6691, 0.0592], ["Se", 0.8386, 0.3337, 0.9971], ["Se", 0.8406, 0.3361, 0.1242], ["W", 0.3402, 0.0023, 0.0601], ["Se", 0.0057, 0.669, 0.9966], ["Se", 0.0083, 0.6698, 0.122], ["W", 0.1738, 0.1697, 0.0601], ["Se", 0.8383, 0.8336, 0.9977], ["Se", 0.841, 0.8356, 0.124], ["W", 0.3397, 0.5024, 0.0599], ["Se", 0.0067, 0.1693, 0.997], ["Se", 0.0068, 0.1694, 0.1237], ["W", 0.5065, 0.8353, 0.06], ["Se", 0.1731, 0.5016, 0.9957], ["Se", 0.1732, 0.5033, 0.1234], ["W", 0.5063, 0.3352, 0.0609], ["Se", 0.1748, 0.0041, 0.996], ["Se", 0.1735, 0.0026, 0.1236], ["W", 0.6727, 0.668, 0.061], ["Se", 0.3408, 0.3357, 0.9968], ["Se", 0.3394, 0.3361, 0.124], ["W", 0.8399, 0.002, 0.0605], ["Se", 0.5076, 0.6686, 0.9967], ["Se", 0.5055, 0.6688, 0.1239], ["W", 0.6733, 0.1683, 0.061], ["Se", 0.3412, 0.8367, 0.9959], ["Se", 0.3394, 0.835, 0.1235], ["W", 0.8393, 0.5008, 0.0602], ["Se", 0.5078, 0.1692, 0.9977], ["Se", 0.5061, 0.1682, 0.1243], ["W", 0.0076, 0.8371, 0.0598], ["Se", 0.6719, 0.5013, 0.9977], ["Se", 0.6742, 0.5019, 0.1244], ["W", 0.0065, 0.3361, 0.0601], ["Se", 0.6739, 0.0025, 0.997], ["Se", 0.6729, 0.0011, 0.1241], ["O", 0.4072, 0.6801, 0.5589], ["O", 0.5193, 0.4633, 0.4472], ["O", 0.8651, 0.5209, 0.5442], ["O", 0.525, 0.9202, 0.7979], ["O", 0.2483, 0.4251, 0.483], ["O", 0.9626, 0.6996, 0.819], ["O", 0.4137, 0.8506, 0.4303], ["O", 0.0037, 0.7569, 0.7087], ["La", 0.2882, 0.0957, 0.8521], ["O", 0.5434, 0.5061, 0.8193], ["O", 0.1835, 0.4712, 0.366], ["B", 0.5993, 0.3356, 0.8828], ["O", 0.5302, 0.1144, 0.3669], ["O", 0.7273, 0.2144, 0.6363], ["B", 0.0073, 0.8058, 0.4311], ["O", 0.0719, 0.8954, 0.8658], ["La", 0.982, 0.4899, 0.4044], ["O", 0.1213, 0.4672, 0.546], ["B", 0.9787, 0.6103, 0.7872], ["B", 0.9487, 0.9137, 0.584], ["O", 0.6724, 0.2661, 0.8825], ["B", 0.2513, 0.4945, 0.8317], ["B", 0.4817, 0.5717, 0.7975], ["B", 0.2976, 0.3656, 0.518], ["O", 0.7369, 0.4809, 0.6221], ["O", 0.023, 0.5745, 0.3091], ["B", 0.8979, 0.1559, 0.7158], ["O", 0.5162, 0.5993, 0.347], ["O", 0.918, 0.0359, 0.3433], ["O", 0.2833, 0.6148, 0.8521], ["O", 0.9539, 0.6385, 0.2322], ["O", 0.144, 0.8168, 0.3002], ["B", 0.6274, 0.129, 0.8739], ["B", 0.7732, 0.5028, 0.5065], ["B", 0.4446, 0.945, 0.8276], ["B", 0.9014, 0.1826, 0.4666], ["B", 0.6359, 0.6745, 0.3762], ["O", 0.8011, 0.4453, 0.2747], ["B", 0.471, 0.9585, 0.4617], ["O", 0.9557, 0.1601, 0.8233], ["O", 0.9968, 0.1833, 0.6775], ["B", 0.8737, 0.7498, 0.3748], ["O", 0.3073, 0.8784, 0.8224], ["B", 0.3354, 0.4837, 0.6695], ["B", 0.6365, 0.0944, 0.5226], ["O", 0.4904, 0.0426, 0.8673], ["O", 0.9366, 0.3123, 0.4629], ["O", 0.7222, 0.0967, 0.8653], ["O", 0.3385, 0.4904, 0.7949], ["La", 0.9792, 0.9545, 0.6898], ["O", 0.4177, 0.0421, 0.4666], ["O", 0.6714, 0.222, 0.5116], ["O", 0.6541, 0.2634, 0.7528], ["O", 0.1254, 0.3813, 0.8378], ["O", 0.5447, 0.6983, 0.7808], ["La", 0.8407, 0.4085, 0.6904], ["O", 0.0323, 0.3922, 0.6437], ["O", 0.5002, 0.0165, 0.6363], ["B", 0.396, 0.0057, 0.6042], ["B", 0.5759, 0.5326, 0.4886], ["O", 0.9725, 0.7061, 0.3927], ["La", 0.293, 0.9432, 0.3838], ["La", 0.2055, 0.0089, 0.532], ["B", 0.5129, 0.1529, 0.3206], ["O", 0.4626, 0.2317, 0.6965], ["O", 0.657, 0.056, 0.5704], ["B", 0.1319, 0.3398, 0.3623], ["B", 0.9892, 0.8341, 0.8239], ["B", 0.1173, 0.7703, 0.7], ["B", 0.3394, 0.144, 0.7234], ["O", 0.9562, 0.4926, 0.8865], ["O", 0.1745, 0.2031, 0.8508], ["O", 0.5929, 0.274, 0.2973], ["O", 0.6293, 0.7583, 0.4104], ["O", 0.3918, 0.4604, 0.5535], ["B", 0.4501, 0.6014, 0.5423], ["O", 0.8429, 0.88, 0.6152], ["B", 0.926, 0.5533, 0.2724], ["O", 0.1239, 0.8674, 0.4552], ["O", 0.9424, 0.8928, 0.5313], ["B", 0.7226, 0.3655, 0.3146], ["O", 0.2124, 0.0815, 0.7137], ["B", 0.2283, 0.1733, 0.3727], ["O", 0.2313, 0.7813, 0.6909], ["O", 0.5567, 0.6418, 0.5065], ["B", 0.6455, 0.5568, 0.8536], ["B", 0.1348, 0.7003, 0.3216], ["B", 0.9245, 0.1307, 0.3761], ["O", 0.1053, 0.6257, 0.7852], ["O", 0.1284, 0.0398, 0.3571], ["O", 0.2964, 0.8858, 0.5855], ["O", 0.7047, 0.6919, 0.8673], ["O", 0.2703, 0.2397, 0.5205], ["O", 0.9891, 0.264, 0.3628], ["La", 0.1434, 0.7049, 0.8761], ["O", 0.9763, 0.5861, 0.6221], ["O", 0.218, 0.3556, 0.6631], ["O", 0.8717, 0.0925, 0.4242], ["O", 0.7396, 0.6507, 0.3665], ["O", 0.3369, 0.1831, 0.3948], ["O", 0.7607, 0.3732, 0.3633], ["B", 0.0845, 0.3174, 0.6615], ["B", 0.9933, 0.9738, 0.3436], ["O", 0.4529, 0.4863, 0.6631], ["O", 0.2094, 0.2792, 0.3611], ["O", 0.7923, 0.4776, 0.4588], ["O", 0.3947, 0.0608, 0.2952], ["La", 0.7476, 0.925, 0.8103], ["La", 0.3696, 0.6319, 0.4129], ["La", 0.3451, 0.7181, 0.7581], ["O", 0.9343, 0.8866, 0.7927], ["O", 0.592, 0.9898, 0.4864], ["B", 0.1745, 0.4901, 0.4984], ["O", 0.3196, 0.5934, 0.68], ["O", 0.8242, 0.024, 0.7292], ["La", 0.8943, 0.3055, 0.5606], ["O", 0.8947, 0.2625, 0.7361], ["O", 0.6589, 0.5095, 0.5221], ["O", 0.8737, 0.9657, 0.8961], ["O", 0.9337, 0.8402, 0.3307], ["B", 0.0862, 0.2399, 0.836], ["O", 0.6867, 0.475, 0.8757], ["O", 0.1717, 0.577, 0.4641], ["O", 0.4072, 0.1416, 0.7704], ["O", 0.4016, 0.1239, 0.5894], ["O", 0.8823, 0.12, 0.5123], ["B", 0.6282, 0.098, 0.6173], ["O", 0.4687, 0.2778, 0.8901], ["O", 0.0784, 0.9764, 0.6057], ["La", 0.7618, 0.8816, 0.487], ["O", 0.9031, 0.8356, 0.4245], ["O", 0.8686, 0.497, 0.7717], ["La", 0.8736, 0.3157, 0.8218], ["La", 0.4977, 0.3575, 0.6116], ["La", 0.575, 0.2823, 0.4324], ["O", 0.2236, 0.7125, 0.3568], ["B", 0.5297, 0.2214, 0.7418], ["B", 0.8582, 0.5414, 0.5974], ["La", 0.2205, 0.6519, 0.6084], ["H", 0.0446, 0.7144, 0.2329], ["H", 0.0583, 0.8181, 0.3035], ["H", 0.3803, 0.0915, 0.2628], ["H", 0.5152, 0.5289, 0.3266], ["H", 0.7644, 0.7163, 0.8964], ["H", 0.8869, 0.0558, 0.8997], ["H", 0.9623, 0.9773, 0.8874], ["H", 0.8745, 0.4958, 0.8936]]}, "structure_after_r2scan": {"lattice_angstrom": [[11.424, 0.0, 0.0], [-5.712, 9.894, 0.0], [0.0, 0.0, 26.176]], "sites_fractional": [["W", 0.2246, 0.6675, 0.0622], ["Se", 0.8889, 0.3329, 0.9988], ["Se", 0.8897, 0.3338, 0.1268], ["W", 0.39, 0.0007, 0.0625], ["Se", 0.0564, 0.6682, 0.9998], ["Se", 0.0581, 0.6677, 0.1257], ["W", 0.2234, 0.1683, 0.0625], ["Se", 0.8891, 0.8327, 0.9993], ["Se", 0.89, 0.8341, 0.1267], ["W", 0.3892, 0.5005, 0.0629], ["Se", 0.0561, 0.1675, 0.9987], ["Se", 0.056, 0.1672, 0.1262], ["W", 0.5568, 0.8343, 0.0624], ["Se", 0.223, 0.4998, 0.9984], ["Se", 0.2227, 0.5009, 0.1265], ["W", 0.5558, 0.3339, 0.0631], ["Se", 0.2241, 0.0018, 0.9984], ["Se", 0.2238, 0.0016, 0.1264], ["W", 0.7232, 0.6664, 0.0633], ["Se", 0.3899, 0.3352, 0.9991], ["Se", 0.3892, 0.3341, 0.1269], ["W", 0.8892, 0.0002, 0.0624], ["Se", 0.5566, 0.6667, 0.9991], ["Se", 0.5563, 0.6676, 0.1265], ["W", 0.7231, 0.1668, 0.063], ["Se", 0.3903, 0.8347, 0.9981], ["Se", 0.3901, 0.834, 0.1262], ["W", 0.889, 0.4995, 0.0629], ["Se", 0.5569, 0.1678, 0.9992], ["Se", 0.5561, 0.1668, 0.1267], ["W", 0.0571, 0.8354, 0.0628], ["Se", 0.7226, 0.4997, 0.9995], ["Se", 0.7231, 0.4998, 0.1272], ["W", 0.0561, 0.3342, 0.0626], ["Se", 0.7233, 0.001, 0.9986], ["Se", 0.7231, 1.0, 0.1266], ["O", 0.3951, 0.6692, 0.556], ["O", 0.5067, 0.4566, 0.4457], ["O", 0.8548, 0.516, 0.5422], ["O", 0.5131, 0.9227, 0.7945], ["O", 0.2372, 0.4337, 0.4792], ["O", 0.9759, 0.7143, 0.8156], ["O", 0.3916, 0.8476, 0.432], ["O", 0.9816, 0.7431, 0.7053], ["La", 0.2834, 0.1076, 0.8475], ["O", 0.5303, 0.5096, 0.822], ["O", 0.1677, 0.4701, 0.3627], ["B", 0.5929, 0.3392, 0.8825], ["O", 0.5224, 0.0988, 0.3697], ["O", 0.7188, 0.2335, 0.6331], ["B", 0.99, 0.807, 0.4309], ["O", 0.0649, 0.9056, 0.8641], ["La", 0.9654, 0.4866, 0.4018], ["O", 0.1111, 0.4705, 0.5443], ["B", 0.9729, 0.6076, 0.7889], ["B", 0.923, 0.9082, 0.5858], ["O", 0.6693, 0.2741, 0.8774], ["B", 0.2535, 0.5157, 0.8388], ["B", 0.4721, 0.5775, 0.7994], ["B", 0.2751, 0.3602, 0.5125], ["O", 0.7396, 0.4995, 0.6221], ["O", 0.0028, 0.576, 0.3068], ["B", 0.8853, 0.1591, 0.7232], ["O", 0.499, 0.5962, 0.3465], ["O", 0.9008, 0.0348, 0.3423], ["O", 0.2925, 0.64, 0.8567], ["O", 0.9228, 0.6386, 0.2322], ["O", 0.1238, 0.8191, 0.2989], ["B", 0.621, 0.1363, 0.8685], ["B", 0.7598, 0.4919, 0.5049], ["B", 0.4346, 0.9517, 0.8233], ["B", 0.8861, 0.1818, 0.4653], ["B", 0.617, 0.6699, 0.3765], ["O", 0.7872, 0.4303, 0.2706], ["B", 0.4513, 0.958, 0.4623], ["O", 0.9687, 0.1794, 0.835], ["O", 0.9888, 0.186, 0.6875], ["B", 0.856, 0.7486, 0.3751], ["O", 0.2969, 0.8872, 0.8183], ["B", 0.3257, 0.4872, 0.6682], ["B", 0.6221, 0.096, 0.5222], ["O", 0.4832, 0.0516, 0.862], ["O", 0.9277, 0.3132, 0.4621], ["O", 0.7146, 0.1019, 0.8615], ["O", 0.3282, 0.5023, 0.7989], ["La", 0.9466, 0.9419, 0.6922], ["O", 0.4006, 0.0443, 0.4653], ["O", 0.6602, 0.223, 0.5091], ["O", 0.6269, 0.3027, 0.7305], ["O", 0.1318, 0.4035, 0.8516], ["O", 0.5372, 0.7016, 0.7804], ["La", 0.8413, 0.4223, 0.6914], ["O", 0.0218, 0.3856, 0.6453], ["O", 0.4896, 0.0396, 0.6354], ["B", 0.3853, 0.0203, 0.6013], ["B", 0.5626, 0.5205, 0.488], ["O", 0.957, 0.7077, 0.3927], ["La", 0.276, 0.9424, 0.3832], ["La", 0.1822, 0.0098, 0.5326], ["B", 0.5214, 0.1135, 0.3191], ["O", 0.4033, 0.2204, 0.6883], ["O", 0.644, 0.0632, 0.571], ["B", 0.1159, 0.3381, 0.36], ["B", 0.9824, 0.8395, 0.8223], ["B", 0.1003, 0.7688, 0.6972], ["B", 0.3028, 0.1335, 0.7236], ["O", 0.9484, 0.5164, 0.8908], ["O", 0.1904, 0.2317, 0.8624], ["O", 0.6114, 0.2198, 0.2899], ["O", 0.6088, 0.7535, 0.4107], ["O", 0.3751, 0.4458, 0.5485], ["B", 0.4374, 0.589, 0.5399], ["O", 0.8173, 0.8776, 0.6169], ["B", 0.9039, 0.5495, 0.2702], ["O", 0.1063, 0.8715, 0.4553], ["O", 0.9161, 0.8854, 0.5332], ["B", 0.7171, 0.339, 0.3094], ["O", 0.1739, 0.0535, 0.7245], ["B", 0.2154, 0.1727, 0.368], ["O", 0.2161, 0.7822, 0.6903], ["O", 0.5506, 0.6317, 0.5075], ["B", 0.6329, 0.5606, 0.8561], ["B", 0.1144, 0.7018, 0.3198], ["B", 0.9075, 0.1302, 0.3749], ["O", 0.0941, 0.6084, 0.7882], ["O", 0.1107, 0.0378, 0.3566], ["O", 0.2872, 0.8963, 0.585], ["O", 0.6923, 0.6963, 0.8694], ["O", 0.2287, 0.2295, 0.5116], ["O", 0.9733, 0.2633, 0.3609], ["La", 0.1432, 0.7201, 0.8762], ["O", 0.9764, 0.5866, 0.6179], ["O", 0.2098, 0.3572, 0.67], ["O", 0.8537, 0.0922, 0.4227], ["O", 0.7222, 0.6483, 0.3672], ["O", 0.3309, 0.1839, 0.3841], ["O", 0.7438, 0.3644, 0.3594], ["B", 0.0753, 0.3165, 0.6673], ["B", 0.9751, 0.9722, 0.3434], ["O", 0.4437, 0.4949, 0.6568], ["O", 0.1941, 0.2784, 0.3596], ["O", 0.7805, 0.4735, 0.4565], ["O", 0.4081, 0.0099, 0.2942], ["La", 0.731, 0.9219, 0.8151], ["La", 0.3499, 0.6332, 0.4099], ["La", 0.3349, 0.7197, 0.7563], ["O", 0.9144, 0.8807, 0.7927], ["O", 0.57, 0.9862, 0.4882], ["B", 0.1604, 0.4937, 0.4959], ["O", 0.3094, 0.5976, 0.6779], ["O", 0.8094, 0.0265, 0.7363], ["La", 0.8868, 0.3057, 0.5603], ["O", 0.8744, 0.263, 0.7426], ["O", 0.6399, 0.4873, 0.5212], ["O", 0.8782, 0.9715, 0.8973], ["O", 0.9149, 0.8386, 0.3306], ["B", 0.0983, 0.2635, 0.8485], ["O", 0.6757, 0.4805, 0.8782], ["O", 0.1529, 0.5791, 0.462], ["O", 0.3966, 0.1579, 0.7656], ["O", 0.3899, 0.1356, 0.5829], ["O", 0.8629, 0.1168, 0.5109], ["B", 0.6182, 0.1146, 0.6161], ["O", 0.4632, 0.2755, 0.8919], ["O", 0.0526, 0.9695, 0.6076], ["La", 0.7416, 0.8786, 0.4865], ["O", 0.8849, 0.8355, 0.4243], ["O", 0.8569, 0.4968, 0.7765], ["La", 0.888, 0.3335, 0.8289], ["La", 0.5023, 0.369, 0.6104], ["La", 0.5623, 0.2775, 0.4294], ["O", 0.2026, 0.7113, 0.355], ["B", 0.4977, 0.239, 0.7284], ["B", 0.8558, 0.5451, 0.5952], ["La", 0.2176, 0.6598, 0.6051], ["H", 0.0092, 0.7204, 0.2352], ["H", 0.0379, 0.8202, 0.304], ["H", 0.3977, 0.0284, 0.2592], ["H", 0.4984, 0.5265, 0.3258], ["H", 0.7545, 0.7219, 0.8977], ["H", 0.919, 0.0658, 0.8848], ["H", 0.9517, 0.9518, 0.8905], ["H", 0.863, 0.5152, 0.8943]]}, "definitions": "The barrier for holes is the channel's valence edge less the insulator's, and that for electrons is the insulator's conduction edge less the channel's. By our own rule, the glass's valence edge passes over one filled level for every 20 anions, which in oxides usually puts it 0.2 to 0.7 eV under the highest, and with nitrogen can put it further. Its conduction edge passes over up to as many empty levels that are spread over fewer than ten atoms.", "run_times": ["r²SCAN and HSE06 on the channel in our DFT code, 2 runs (3 to 12 atoms): 24 to 45 s each on 16 vCPUs (AMD EPYC, Intel Xeon).", "melt, quench and vibrations of the glass with PET-MAD, 6 runs (115 atoms): 2,564 to 2,788 s each on 4 vCPUs (AMD EPYC).", "r²SCAN relaxation of the glass in our DFT code, 6 runs (115 atoms): 233 to 749 s each on 16 vCPUs (AMD EPYC).", "levels of the glass in our DFT code, once with HSE06 and twice with dielectric-dependent PBE0, 6 runs (115 atoms): 263 to 948 s each on 16 vCPUs (AMD EPYC, Intel Xeon).", "melt and quench of the film with PET-MAD, 16 runs (147 atoms): 2,411 to 3,089 s each on 4 vCPUs (AMD EPYC).", "relaxation of the sheet on the film with PET-MAD and D3, 16 runs (183 atoms): 415 to 739 s each on 4 vCPUs (AMD EPYC).", "r²SCAN+rVV10 relaxation of the stack in our DFT code, 16 runs (183 atoms): 76 to 324 s each on 16 vCPUs (AMD EPYC, Intel Xeon)."]}